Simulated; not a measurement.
{"formula": "MnSc2CrO6", "space_group": "P2_1/c", "property": "lattice thermal conductivity", "of": {"temperature_K": 300}, "method": {"name": "the phonons' Boltzmann equation with three-phonon, four-phonon and isotope scattering but none by spins, and wave-like tunnelling between branches, on forces from r²SCAN+U", "program": "The DFT code, phono3py 4.13 and FourPhonon 1.3, with our own scripts for the force constants", "known_error": "In our test of r²SCAN near 300 K on 44 crystals that are bonded in three dimensions, it lay typically 13% above single crystals' measured values and 50% above polycrystals', and one in ten was off by a factor of 2. None of those was a metal or a magnet, or held hydrogen."}, "notes": ["The crystal is taken as perfectly ordered, and any mixing of its elements on one kind of site, as in a solid solution, would usually lower the conductivity, and greatly if their masses differ widely.", "The conductivity is a mean over directions, for the perfect lattice as it is at 0 K, whether or not that survives to this temperature.", "The force constants were fitted to the forces in 70 randomly displaced supercells, with Born charges found by perturbation theory with PBEsol+U, on the crystal as relaxed in that, with a U of 2.8 eV on Cr and 3.9 eV on Mn.", "The forces are those of the antiferromagnetic state that was calculated, at 0 K. Heat that the spins carry is left out, and so is their scattering of phonons. That scattering would lower the lattice's part, above all where the spins are disordered. In our test at 300 K, MnF₂, MnO and MnTe, and NiO and Fe₂O₃ with a U, came out at 0.7 to 1.4 times their measured conductivities, but Cr₂O₃ at 3.4 times.", "The strongest bonds set the cubic forces' share, which says little of a loosely held atom.", "The carriers' medians are weighted by the heat that each mode carries, and that of the free path needn't be the product of the other two. These medians follow whichever modes still carry the heat, so more scattering can raise them.", "Branches are counted from the lowest at each wavevector.", "The phonons' mesh has 315 wavevectors, and a listed mode's share of the heat is that of all its equivalent wavevectors together. The modes nearest Γ also stand for the longer waves that the mesh misses, so their shares, and those of the lowest frequencies, depend on the mesh.", "Tunnelling between branches is in the conductivity, and is left out of the shares of the heat and of the medians.", "An element's sites are numbered in the order in which the structure lists them.", "The heat capacity and the diffusivity too are the vibrations' alone.", "Wavevectors q are in the reciprocal axes of the conventional cell.", "The remaining notes are on the crystal's structure and ground state.", "In our tests on oxides, the gap in r²SCAN with a U missed measured ones by 0.5 eV on average, and was about as often too wide as too narrow.", "r²SCAN+U can choose the wrong magnetic order, or give one to a crystal that really has none."], "values": {"conductivity_W_per_m_K": 7.6, "conductivity_by_axis_W_per_m_K": {"a": 7.7, "b": 9.6, "c": 5.8}, "principal_conductivities_W_per_m_K": [5.4, 7.8, 9.6], "isotopically_pure_conductivity_W_per_m_K": 7.6, "conductivity_in_100_nm_grains_W_per_m_K": 5.2, "conductivity_by_axis_within_one_100_nm_grain_W_per_m_K": {"a": 5.5, "b": 6.4, "c": 4.2}, "frequency_below_which_heat_is_carried_in_100_nm_grains_cm-1": {"50%": 108, "90%": 340}, "percent_of_heat_by_the_lowest_three_branches_in_100_nm_grains": 57, "lattice_thermal_diffusivity_mm2_per_s": 2.5, "isochoric_heat_capacity_MJ_per_m3_K": 3.0, "heat_carriers": {"median_free_path_nm": 43, "median_speed_km_per_s": 4.3, "median_lifetime_ps": 7.2, "percent_of_heat_capacity_that_carries_half_the_heat": 0.49}, "frequency_below_which_heat_is_carried_cm-1": {"50%": 86, "90%": 281}, "percent_of_heat_by_frequency_cm-1": {"0 to 50": 14, "50 to 100": 41, "100 to 150": 20, "150 to 200": 7, "200 to 250": 5, "250 to 300": 4, "300 to 350": 3, "350 to 400": 2, "over 400": 4}, "percent_of_heat_by_branch": {"1": 18, "2": 24, "3": 28, "4": 3, "5": 2, "6": 1, "7 to 60": 22}, "modes_that_carry_the_most_heat": [{"branch": 3, "at": "q = (0, 1/7, 0)", "equivalent_wavevectors": 2, "frequency_cm-1": 86, "speed_km_per_s": 9.4, "lifetime_ps": 23, "percent_of_heat": 7.7}, {"branch": 3, "at": "q = (1/9, 0, −1/45)", "equivalent_wavevectors": 2, "frequency_cm-1": 71, "speed_km_per_s": 8.1, "lifetime_ps": 22, "percent_of_heat": 4.5}, {"branch": 3, "at": "q = (0, 1/7, 1/5)", "equivalent_wavevectors": 4, "frequency_cm-1": 103, "speed_km_per_s": 8.1, "lifetime_ps": 9.7, "percent_of_heat": 3.7}, {"branch": 2, "at": "q = (1/9, 1/7, −1/45)", "equivalent_wavevectors": 4, "frequency_cm-1": 60, "speed_km_per_s": 4.7, "lifetime_ps": 26, "percent_of_heat": 3.4}, {"branch": 1, "at": "q = (0, 0, 1/5)", "equivalent_wavevectors": 2, "frequency_cm-1": 37, "speed_km_per_s": 4.3, "lifetime_ps": 50, "percent_of_heat": 3.0}, {"branch": 3, "at": "q = (1/9, 0, −2/9)", "equivalent_wavevectors": 2, "frequency_cm-1": 66, "speed_km_per_s": 7.4, "lifetime_ps": 14, "percent_of_heat": 2.5}, {"branch": 2, "at": "q = (1/9, 1/7, −2/9)", "equivalent_wavevectors": 4, "frequency_cm-1": 58, "speed_km_per_s": 4.5, "lifetime_ps": 21, "percent_of_heat": 2.5}, {"branch": 3, "at": "q = (1/9, 1/7, −2/9)", "equivalent_wavevectors": 4, "frequency_cm-1": 107, "speed_km_per_s": 8.2, "lifetime_ps": 5.4, "percent_of_heat": 2.1}], "heat_capacity_weighted_anharmonic_linewidth_percent_of_frequency": 1.8, "cubic_forces_at_classical_thermal_displacements_percent_of_harmonic": 14, "four_phonon_percent_of_heat_carrying_phonons_scattering": 8, "tunnelling_percent_of_conductivity": 9}, "structure": {"cell": {"a": 4.953, "b": 5.276, "c": 9.461, "beta": 123.51}, "sites": [["Cr", "2a", 0, 0, 0], ["Mn", "2d", 0.5, 0, 0.5], ["Sc", "4e", 0.226, 0.068, 0.7566], ["O", "4e", 0.1123, 0.1982, 0.4147], ["O", "4e", 0.24, 0.7015, 0.4295], ["O", "4e", 0.382, 0.0728, 0.2322]], "relaxed_in": "r²SCAN+U (U = 1.7 eV on Mn and 1 eV on Cr)", "starting_structure": "a guess, made by putting other elements into a known structure and scaling its cell"}, "ground_state": {"method": "r²SCAN+U", "program": "dft", "energy_above_hull_meV_per_atom": 39, "magnetic_order": "antiferromagnetic"}, "notes_on_the_results": {"notes": ["The direction of the lowest principal value lies 8° from the normal to a and b.", "The conductivity would be 8% higher without four-phonon scattering, and unchanged in the relaxation-time approximation.", "Our own correction for the longest sound waves, which phono3py's mesh samples poorly, gives 17% of the conductivity.", "The grains' walls are taken to scatter every phonon. The conductivity in grains includes 0.72 W/(m K) of tunnelling, which was calculated again with the walls' scattering added to the modes' widths. The values by axis within one grain include tunnelling.", "Tunnelling isn't calculated again for the mean values without four-phonon scattering and with one isotope of each element, but is held at 0.71 W/(m K).", "By the fitted force constants, the lowest optical mode at Γ is 129 cm⁻¹, with 41% of its kinetic energy on Mn, 29% on O (15% on O2 and 14% on O1), 17% on Sc and 13% on Cr; and the lowest mode of the waves that double the cell, at q = (0, 0, 1/2), is 89 cm⁻¹, moving the atoms mostly along a, with 31% of its kinetic energy on O (11% on O1 and 11% on O2), 31% on Sc, 22% on Mn and 16% on Cr. A mode can be low because its atoms are heavy, so these shares needn't show which atom is held most loosely.", "A separate calculation of its harmonic spectrum, by frozen waves, found no imaginary mode at its own wavevectors."]}, "run_times": {"this_property": ["Drawing of randomly displaced supercells: 2 s on 4 vCPUs (AMD EPYC).", "r²SCAN+U single point, 74 runs (spin-polarised): from 28 s (60 atoms, 12 k-points) to 2.9 min (100 atoms, 18 k-points) on 16 vCPUs, summing to 80 min.", "PBEsol+U single point, 4 runs (20 atoms, spin-polarised): from 10 s (24 k-points, light settings) to 14 s (48 k-points) on 4 vCPUs, summing to 48 s.", "PBEsol+U single point (20 atoms, 200 k-points, spin-polarised): 16 s on 16 vCPUs (AMD EPYC).", "PBEsol+U search for the lowest filling of the orbitals, 2 runs (20 atoms, 12 k-points, spin-polarised, light settings): 8 to 10 s each on 4 vCPUs.", "PBEsol+U relaxation (20 atoms, 48 k-points, spin-polarised, 6 steps): 25 s on 16 vCPUs (Intel Xeon).", "PBEsol+U single point with band energies, 3 runs (20 atoms, 200 k-points, spin-polarised): from 26 s (bands at 15 k-points) to 50 s (bands at 29 k-points) on 16 vCPUs, summing to 1.8 min.", "PBEsol+U DFPT permittivity and Born charges with their ground state (20 atoms, 120 k-points, further k-points of its own for the field's response, spin-polarised): 1.7 min on 16 vCPUs (Intel Xeon).", "phono3py and FourPhonon, phonon Boltzmann transport with three-phonon scattering and randomly sampled four-phonon processes, after a fit of force constants to given forces (20 atoms, 315 three-phonon q-points): 6.5 min on 16 vCPUs (Intel Xeon).", "Together these used 24 vCPU-hours."]}}